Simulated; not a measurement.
{"material": "amorphous Si₈₄Zr₁₆ oxynitride with 57% N", "nominal_atomic_percent": {"N": 34.7, "O": 26.18, "Si": 32.86, "Zr": 6.26}, "how_its_cells_were_made": "The learned potential PET-MAD-S 1.6 cooled 6 melts of about 99 atoms (starting temperature 3500 to 4300 K) at 76 to 94 K/ps, with its pressure corrected to DFT's, to 45% of their starting temperature, and then to 300 K in a few ps. VASP, in r²SCAN+rVV10 without spin, then relaxed each glass's atoms and volume at 0 K. Springs kept the hot anions from pairing. So fast a quench leaves more disorder than a real glass has, and the composition may really crystallise or unmix.", "cell": "Number 3 of 6. One cell's values scatter about the glass's.", "atoms_in_the_cell": {"N": 34, "O": 25, "Si": 32, "Zr": 6}, "structure": {"method": "A learned potential's quench, last relaxed in r²SCAN+rVV10 by our DFT code.", "cubic_cell_side_angstrom": 10.527, "positions_angstrom": {"N": [[0.51, 8.37, 8.03], [9.75, 7.4, 4.64], [9.5, 6.89, 9.96], [9.72, 5.94, 7.43], [10.05, 0.05, 9.51], [3.98, 8.7, 1.15], [8.13, 9.22, 8.02], [5.9, 4.62, 5.26], [5.5, 5.02, 2.42], [7.51, 6.97, 6.08], [9.94, 2.74, 3.13], [5.91, 1.07, 4.71], [5.36, 2.92, 10.02], [8.77, 8.53, 2.54], [7.65, 1.33, 9.26], [7.75, 9.49, 5.04], [9.51, 1.73, 0.94], [9.88, 2.48, 5.95], [4.18, 0.59, 0.71], [5.86, 2.35, 7.24], [1.91, 6.41, 8.93], [7.1, 4.25, 8.15], [1.45, 8.82, 10.49], [9.1, 4.74, 5.29], [6.13, 9.72, 2.58], [8.04, 5.07, 0.69], [3.77, 7.14, 6.78], [4.32, 4.67, 7.84], [7.65, 5.98, 3.37], [5.36, 5.68, 10.16], [3.47, 5.4, 4.43], [3.07, 4.1, 10.31], [3.58, 8.93, 8.8], [2.64, 6.44, 1.12]], "O": [[1.63, 0.95, 5.25], [10.38, 10.02, 4.31], [5.68, 9.2, 6.73], [2.84, 8.16, 4.52], [5.36, 7.2, 4.47], [6.0, 7.41, 8.39], [10.12, 10.47, 6.8], [3.53, 0.02, 3.28], [1.54, 1.71, 7.47], [0.84, 0.43, 2.14], [8.01, 9.68, 0.36], [7.34, 3.18, 2.45], [9.82, 2.85, 8.89], [3.89, 0.66, 6.62], [10.09, 6.13, 2.13], [1.24, 8.51, 2.38], [0.46, 4.83, 0.17], [3.18, 3.06, 5.74], [1.83, 2.69, 1.58], [4.18, 3.0, 3.18], [1.89, 5.16, 6.6], [6.64, 7.58, 0.89], [1.09, 4.04, 4.4], [8.09, 0.74, 3.06], [5.81, 9.84, 9.53]], "Si": [[2.69, 1.66, 6.33], [8.55, 2.12, 2.38], [0.35, 1.26, 6.37], [2.36, 4.42, 5.23], [7.4, 10.14, 9.37], [5.74, 4.1, 6.93], [7.3, 8.86, 1.64], [9.09, 6.86, 3.13], [10.51, 6.81, 8.6], [9.86, 9.63, 8.13], [7.18, 4.79, 2.15], [4.3, 9.75, 10.2], [3.82, 7.0, 5.03], [3.02, 5.8, 7.58], [1.96, 8.31, 8.98], [5.39, 1.14, 6.2], [4.77, 8.19, 7.71], [6.64, 6.18, 4.8], [4.55, 4.33, 9.54], [6.51, 2.58, 8.86], [9.64, 5.67, 0.61], [2.29, 8.07, 1.21], [10.08, 3.54, 4.63], [7.27, 8.68, 6.51], [1.99, 5.36, 10.52], [0.45, 2.03, 1.95], [6.89, 0.03, 3.95], [9.19, 9.01, 4.26], [9.31, 1.59, 9.76], [4.77, 4.37, 3.82], [4.5, 10.09, 2.1], [9.16, 6.33, 5.85]], "Zr": [[3.81, 2.62, 1.18], [7.23, 6.2, 9.49], [1.81, 9.75, 3.88], [4.79, 6.57, 1.26], [10.31, 9.7, 0.93], [9.12, 3.91, 7.33]]}}, "density": {"method": "The volume that VASP's r²SCAN+rVV10 gave after the learned potential's quench.", "known_error": "It was 4% from the measured density (root mean square) in 45 oxide glasses and dense films.", "g_per_cm3": 3.31}, "thermal_conductivity": {"method": "Calculated by the harmonic theory of Allen and Feldman, in r²SCAN+rVV10 without spin, by our plane-wave PAW DFT code. That relaxed the cell's atoms again at its volume, to 0.003 eV/Å, and found its force constants by perturbation theory, at 500 eV and Γ. They were interpolated to 4×4×4 wavevectors, with the long-ranged forces of the Born charges. A mode's diffusivity sums its couplings to the others by the heat flux, and we gave that sum's delta function a Gaussian's standard deviation of 1.7 meV, which is four spacings of the lower half of the modes. The modes have Bose–Einstein statistics, and the structure is frozen at every temperature. Anharmonicity, the long free paths of sound waves, any electrons' heat and a film's interfaces are left out.", "known_error": "It usually reads low, and it failed its check on films. For about 55 bulk oxide glasses at room temperature, it gave a median 0.8 of the measured value, and 0.65 to 1.1 for eight in ten. About a quarter of those were measured as diffusivities, which we multiplied by our own heat capacities. For 19 oxide and nitride films the median was 0.8 too, but that range was 0.5 to 1.6, and it predicted the changes between one laboratory's films no better than assuming none. In–Zn and In–Ga–Zn oxides read 0.45 to 0.75, and no oxide of Hf or Zr could be checked. Other temperatures are nearly unchecked, and the cold values can be much lower still, as Si₃N₄'s was at 100 K.", "at_300_k_w_per_m_k": 0.981, "along_x_y_and_z_at_300_k_w_per_m_k": [1.05, 0.89, 1.0], "by_temperature_w_per_m_k": {"100 K": 0.412, "150 K": 0.62, "200 K": 0.776, "250 K": 0.892, "300 K": 0.981, "400 K": 1.1, "500 K": 1.18, "600 K": 1.23}}, "dielectric_response": {"method": "Perturbation theory in r²SCAN+rVV10 by our DFT code, on a shifted 2×2×2 mesh, with the ions' part from the harmonic modes at Γ. One soft mode can dominate that part in a cell.", "known_error": "These weren't themselves checked against measurements. In 356 oxide cells both constants were a median 2% above those of a method in VASP, whose static constant erred by about 25% against measured oxides. That one was 1.6 to 1.8 times too high for five of nine films with much La or Zr, and only 0.4 to 0.6 of the four highest measured constants, those of Nb₂O₅, SrTa₂O₆, LaLuO₃ and a bismuth borate.", "electronic_dielectric_constant": 3.8, "static_dielectric_constant": 9.69, "mean_born_charges_e": {"N": -2.42, "O": -2.04, "Si": 3.3, "Zr": 4.62}}, "run_times": ["r²SCAN+rVV10 relaxation, perturbation theory with a field and Allen–Feldman sums in our DFT code (97 atoms): 333 s on 16 vCPUs (AMD EPYC)."]}